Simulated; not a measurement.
{"formula": "NiCl2", "space_group": "R-3m", "property": "the electronic and static permittivities, Born charges and optical vibrations at Γ", "method": {"name": "the dielectric response, starting from the crystal as relaxed in r²SCAN+rVV10", "program": "our DFT code", "run_in": "r²SCAN+rVV10, with HSE06's ε∞", "as_run": ["Our DFT code calculated the vibrations at Γ and the Born charges in r²SCAN+rVV10, from the forces and the Berry phases with atoms moved, for the relaxed crystal, in its magnetic order. Perturbation theory here doesn't take that functional with spin, so the electronic permittivity is HSE06's, on the same structure. In our tests HSE06's electronic permittivity was 5% below the measured one in MnO, and 7 to 25% below PBEsol+U's in four oxides."], "by_quantity": ["birefringence: HSE06, on the structure from r²SCAN+rVV10, of the electrons alone, at long wavelengths; in size", "electronic permittivity: HSE06, on the structure from r²SCAN+rVV10", "refractive index: HSE06, on the structure from r²SCAN+rVV10, of the electrons alone, at long wavelengths"], "in_general": "Perturbation theory gives the electronic permittivity and, except in most magnets, the Born charges. Where it can't take the ground state's functional, another stands in. Harmonic vibrations give the ions' part. Against measurements, r²SCAN's electronic permittivity was typically 5% off (HSE06's 2%), at worst 31% high or 66% low, and the top frequency 3%. Across 120 crystals, r²SCAN's static permittivity was typically 4% off below 20, and 21% above. Our DFT code gives the electrons' response and force constants. A repeat uses VASP. Our own scripts take slopes where runs give only forces or Berry phases, impose symmetry and sum rules, find the modes, and apply Gonze and Lee's formulas."}, "notes": ["Our DFT code calculated the vibrations at Γ and the Born charges in r²SCAN+rVV10, from the forces and the Berry phases with atoms moved, for the relaxed crystal, in its magnetic order. Perturbation theory here doesn't take that functional with spin, so the electronic permittivity is HSE06's, on the same structure. In our tests HSE06's electronic permittivity was 5% below the measured one in MnO, and 7 to 25% below PBEsol+U's in four oxides."], "values": {"electronic_permittivity": "3.61 (in HSE06, on the structure from r²SCAN+rVV10)", "static_permittivity": 5.2, "refractive_index": "1.9 (in HSE06, on the structure from r²SCAN+rVV10)", "birefringence": "0.229 (in HSE06, on the structure from r²SCAN+rVV10)", "lowest_optical_vibration_at_Γ_in_cm⁻¹": "176 (in r²SCAN+rVV10)", "highest_vibration_at_Γ_without_the_longitudinal_shift_in_cm⁻¹": "277 (in r²SCAN+rVV10)", "highest_vibration_at_Γ_with_the_longitudinal_shift_in_cm⁻¹": 292}, "structure": {"cell": {"a": 3.449, "c": 17.14}, "sites": [["Ni", "3a", 0, 0, 0], ["Cl", "6c", 0, 0, 0.2564]], "relaxed_in": "r²SCAN+rVV10", "starting_structure": "a measured one from the Crystallography Open Database"}, "notes_on_the_results": {"notes": ["Electronic permittivity ε∞, with the ions held: 3.89 in the plane of a and b and 3.04 along c, with a mean of 3.61. Well below the gap and above the vibrations, the mean gives a refractive index of 1.900, and the birefringence is 0.229, with the lower index for a field along c.", "Born charges in e, as means over directions: Ni +1.75 (principal values +1.00, +2.13 and +2.13), Cl −0.88 (principal values −1.07, −1.07 and −0.50).", "Static permittivity, with the ions free and the cell held: 6.17 in the plane of a and b and 3.38 along c, with a mean of 5.24. Of the 1.63 that the ions add to the mean, 1.52 comes from the vibration at 228 cm⁻¹ (kinetic energy 55% Ni and 45% Cl). The polar vibrations' mean frequency, weighted by what each adds and taken over inverse squares, is 230 cm⁻¹.", "Optical vibrations at Γ, without the longitudinal shift, in cm⁻¹: 176 (×2), 228* (×2), 272, 277*. Those marked * are infrared-active. The lowest one's kinetic energy is 100% Cl, and the highest one's 55% Ni and 45% Cl. With the field that a long polar wave brings, the highest frequency in any direction is 292 cm⁻¹.", "For comparison, the crystal was relaxed again and calculated wholly in PBEsol, with a U of 6.2 eV on Ni, without dispersion forces. Its volume there is 9.9% larger. That gives a mean electronic permittivity of 3.55 and a static one of 5.12, with the lowest vibration at 167 cm⁻¹."]}, "run_times": {"this_calculation": ["Our DFT code, r²SCAN+rVV10 finite-difference Γ-point phonons with their ground state (6 atoms, 128 k-points, spin-polarised): 85 s on 16 vCPUs (Intel Xeon).", "Our DFT code, r²SCAN+rVV10 single point with Berry-phase polarisation, 4 runs (6 atoms, 9×9×9 k-mesh, spin-polarised): 11 to 67 s each on 16 vCPUs, summing to 2.7 min.", "Our DFT code, HSE06 single point (6 atoms, 49 k-points, spin-polarised): 22 s on 16 vCPUs (Intel Xeon).", "Our DFT code, HSE06 DFPT permittivity and Born charges with their ground state (6 atoms, 49 k-points, 64-point k-mesh for the field's response in a reduced basis, 4×4×4 k-mesh for the exact exchange in that response, spin-polarised): 28 min on 32 vCPUs (AMD EPYC).", "Our DFT code, PBEsol+U single point (6 atoms, 100 k-points, spin-polarised): 5 s on 4 vCPUs (AMD EPYC).", "Our DFT code, PBEsol+U relaxation, 3 runs (6 atoms, spin-polarised): from 8 s (100 k-points, 2 steps) to 56 s (100 k-points, 11 steps) on 4 vCPUs (AMD EPYC), summing to 91 s.", "Our DFT code, PBEsol+U single point with band energies, 3 runs (6 atoms, 289 k-points, spin-polarised): from 9 s (bands at 57 k-points) to 10 s (bands at 60 k-points) on 4 vCPUs (AMD EPYC), summing to 28 s.", "Our DFT code, PBEsol+U DFPT Γ-point phonons, permittivity and Born charges with their ground state (6 atoms, 128 k-points, 128-point k-mesh for the field's response in a reduced basis, spin-polarised): 67 s on 16 vCPUs (AMD EPYC).", "Together these used 17 vCPU-hours."]}}